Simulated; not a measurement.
{"formula": "Pd3RhTe6", "space_group": "R3", "property": "plasma frequency and Fermi velocity", "method": {"name": "r²SCAN", "program": "The DFT code and BoltzTraP2 26.3.1", "known_error": "In our tests on 28 metals, its plasma frequencies missed the measured ones by 13% in the median and were mostly too high, most of all in the magnets Fe and FeSn, at 1.7 and 2.6 times the measured."}, "notes": ["BoltzTraP2 interpolated the bands from 1150 irreducible k-points. The sums over the Fermi surface are at 300 K, without spin–orbit coupling. The plasma frequency is Drude's, unscreened. All electrons are taken to have one mean free path λ, which isn't calculated. Correlations that make electrons heavier are left out."], "structure": {"cell": {"a": 6.941, "c": 17.623}, "sites": [["Pd", "3a", 0, 0, 0], ["Pd", "3a", 0, 0, 0.1968], ["Pd", "3a", 0, 0, 0.4969], ["Rh", "3a", 0, 0, 0.6954], ["Te", "9b", 0.0014, 0.6999, 0.5981], ["Te", "9b", 0.0277, 0.3545, 0.7629]], "relaxed_in": "r²SCAN", "starting_structure": "a calculated one from the Alexandria database"}, "values": {"plasma_frequency_eV": 3.5, "rms_fermi_velocity_1e5_m_per_s": 4.55, "resistivity_times_mean_free_path_1e-16_ohm_m2": 19.6, "lowest_plasma_frequency_eV": 3.43, "highest_plasma_frequency_eV": 3.64, "resistivity_times_mean_free_path_along_best_axis_1e-16_ohm_m2": 18.4, "resistivity_times_mean_free_path_along_worst_axis_1e-16_ohm_m2": 20.2}, "ground_state": {"method": "r²SCAN", "program": "dft", "energy_above_hull_meV_per_atom": 65, "magnetic_order": "none"}, "notes_on_the_results": {"notes": ["The plasma frequency is 3.43 eV in the ab plane and 3.64 along c, with a root mean square of 3.50. On their own k-mesh, these sums have 0.55 states per eV and atom at the Fermi level.", "The resistivity times λ is 20.2 × 10⁻¹⁶ Ω m² in the ab plane and 18.4 along c, with a harmonic mean of 19.6."]}, "run_times": {"this_property": ["r²SCAN single point with band energies, 7 runs (10 atoms, 6×6×6 k-mesh): from 11 s (bands at 56 k-points) to 57 s (bands at 1,150 k-points) on 16 vCPUs (AMD EPYC), summing to 4.0 min.", "BoltzTraP2, band interpolation and Boltzmann transport, 4 runs (10 atoms, 5 bands): from 3 s (56 irreducible k-points) to 8 s (1,150 irreducible k-points) on 4 vCPUs (AMD EPYC), summing to 20 s.", "Together these used 65 vCPU-minutes."]}}